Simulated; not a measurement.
{"formula": "Ca2AgZn", "space_group": "P2_1/m", "property": "optical response and colour of a metal", "method": {"name": "r²SCAN", "program": "dft", "known_error": "In our tests on 21 metals, its reflectance near 633 nm missed the measured one by 4 percentage points in the median, but by 19 to 28 in copper, TiN and AuAl₂, and in an earlier test by 38 in VN."}, "notes": ["The spectrum is that of independent particles, without local fields or spin–orbit coupling. The free electrons' damping isn't calculated, but taken as 0.1 eV. The transitions between bands are smeared by 0.1 eV, and their lifetimes, which would smooth peaks and dips, are left out.", "A reflectance is a flat surface's at normal incidence, and the colour is that of its mirror reflection in daylight. They and ε are means over polarisations. The film is free-standing and has that mean ε, and the sunlight is AM1.5G. The sphere is far smaller than the wavelength, and a value for a range is a mean over photon energy.", "r²SCAN puts the filled d bands of Ag too high, so any transitions from them begin too low, in a true metal by some tenths of an eV.", "The lowest plasmon is taken as the first energy at which ε₁ rises through zero with an ε₂ under 2, or under 5 if that zero is sharp. The strongest peak of energy loss can lie far higher."], "structure": {"cell": {"a": 6.037, "b": 4.47, "c": 8.413, "beta": 110.62}, "sites": [["Ca", "2e", 0.2114, 0.25, 0.4282], ["Ca", "2e", 0.2128, 0.25, 0.9279], ["Ag", "2e", 0.6302, 0.25, 0.2831], ["Zn", "2e", 0.6355, 0.25, 0.7836]], "relaxed_in": "r²SCAN", "starting_structure": "a calculated one from the Alexandria database"}, "values": {"unscreened_plasma_energy_of_free_electrons_eV": 4.7, "least_unscreened_plasma_energy_over_polarisations_eV": 3.82, "polarisation_of_plasmon_and_onset": "in the direction in which the crystal conducts best", "lowest_plasmon_eV": 4.02, "interband_onset_eV": null, "width_of_clear_window_above_plasmon_eV": 0.0, "reflectance_percent": {"450 nm": 65, "550 nm": 72, "633 nm": 70, "650 nm": 71}, "permittivity_at_633_nm": {"ε1": -10, "ε2": 8.4}, "interband_ε2": {"0.5 eV": 68, "0.75 eV": 42, "1 eV": 23, "1.25 eV": 18, "1.5 eV": 13, "2 eV": 8.2, "3 eV": 3.2, "5 eV": 2.3}, "plasmonic_quality_−ε1/ε2_at_633_nm": 1.2, "colour_CIELAB": {"L*": 88, "a*": -2, "b*": 5, "C*": 5}, "sunlight_absorbed_by_an_opaque_piece_percent": 25, "daylight_through_a_10_nm_film_percent": 46, "width_of_hyperbolic_range_eV": 0.0, "absorption_of_a_small_sphere_in_water_um2_per_um3": {"400 to 700 nm": 41, "700 to 1350 nm": 4.3}, "mean_interband_ε2_from_800_to_2500_nm": 30}, "ground_state": {"method": "r²SCAN", "program": "dft", "energy_above_hull_meV_per_atom": 12, "magnetic_order": "none"}, "notes_on_the_results": {"notes": ["The free electrons' plasma energy is 4.70 eV (5.6 along b, 4.5 along c and 3.8 perpendicular to the bc plane). The plasmon is given for light polarised in the direction in which the crystal conducts best. With the transitions between bands, the lowest plasmon lies at 4.02 eV, where that polarisation's ε₁ rises through zero and ε₂, with the free electrons' part, is 1.7.", "Up to 8 eV, the mean ε₂ of the transitions between bands has a local peak of 4.1 at 5.9 eV. For light polarised in the direction in which the crystal conducts best, the ε₂ of the transitions between bands is already over 1 at 0.3 eV, the lowest energy that is looked at, so no onset is given. It is over 1 at the plasmon, so no clear window, in which it would stay under 1, opens there.", "At 633 nm, depending on the polarisation, the reflectance runs from 67 to 76%, a contrast of 8 points by the unrounded values.", "Between 0.5 and 5 eV, a small sphere of it in water absorbs with its most prominent peak at 3.45 eV, where its cross-section for each volume is 164 μm² per μm³ and ε is −2.9 + 1.6i for the polarisation that absorbs most. The sphere's plasmon needs ε₁ near −3.5 and a small ε₂.", "From 4.03 eV to 4.72 eV, ε₁ is negative for one polarisation and positive for another, and that is the widest of several such stretches. But to count as hyperbolic it has to be larger in size than ε₂ in both, and no such range is 0.05 eV wide. Within that stretch it comes nearest at 4.34 eV, where ε is −0.66 + 1.9i perpendicular to the bc plane and 0.71 + 2.0i along c."]}, "run_times": {"this_property": ["r²SCAN single point with independent-particle optics (8 atoms, 270 k-points, 135-point k-mesh for the optics, 133 bands, k·p interpolation between the k-points): 99 s on 4 vCPUs (AMD EPYC)."]}}